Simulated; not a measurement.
{"material": "amorphous Si₃N₄", "defect": "Li in place of Si", "method": "These results are calculated by density functional theory, in the hybrid HSE06 unless a key names another functional. The film is modelled by 6 periodic cells, with no surface, which were chosen from 32 for a low energy, a wide gap and few dangling bonds. First learned NEP potentials quenched them from the melt at about 20 K/ps and a chosen density, with springs against gas molecules, and the learned PET-MAD-S 1.6 annealed those. r²SCAN then aged each by keeping whichever of over 100 local disturbances lowered it, and r²SCAN+rVV10 relaxed it to zero stress. Plain r²SCAN then relaxed its atoms once more. Each site is a random Si atom of a cell. The film only relaxes about the defect, and isn't melted or annealed with it, so an impurity that was there during growth may be bonded otherwise. Our plane-wave PAW DFT code relaxed each charge at fixed volume and spin, first in r²SCAN (500 eV) from distorted starts and from the neighbouring charges' structures, and then in HSE06 (450 eV) from the best of those, at Γ. Spin–orbit coupling and zero-point motion are left out. Charged cells have Kumagai and Oba's correction, and vertical levels that of Gake et al., both in our own code, with the film's dielectric constants from perturbation theory in r²SCAN, at Γ in one to three of its cells.", "known_error": "In our tests, mostly on vacancies, H and main-group guests in oxides and nitrides, a site's thermodynamic level in HSE06 moved by 0.05 eV in VASP at the same structures (root mean square), by 0.2 in a cell four times as large, and by 0.2 with 60% more starts, which moved a mean of six sites by 0.1. Most hardly moved, and a few by 1 eV or more. Those starts moved HSE06's vertical levels by 0.4 eV, and formation energies in both HSE06 and r²SCAN by 0.2, apart from two sites in Si₃N₄. Where we compared them, HSE06's gaps of such cells lay from about 1.5 eV under measured ones (SiO₂ and AlN) to about 1 over (Nb₂O₅), so whether a level near an edge is in a real film's gap isn't settled.", "check_against_measurements": "We found no measured level of an identified defect in an amorphous nitride. In HSE06, eleven vertical levels in amorphous oxides were 0.9 eV from measured absorption, photoemission and detrapping energies (root mean square), which misses our bar of 0.6, though an absorption also has the attraction that these leave out. The error in a change was 1.2 eV, against 2.1 for predicting none. HSE06's thermodynamic levels in two silicate glasses failed against redox potentials in melts: under 80% of pairs were in order, and changes were worse than predicting none. A melt compensates each charge and these cells don't, and the errors follow the defect's charge, by about 1 eV for each unit.", "definitions": "A level is the Fermi level at which two relaxed charges are equal in energy, whatever barrier lies between them. A vertical level keeps the atoms of its first charge, and has no attraction between electron and hole. Each method's edges are its own highest filled and lowest empty levels of the same cell with nothing added. They can be tail states, and they and the film's own traps can lie on the miscoordinated atoms that a fast quench leaves. U is the level at which a charge gains an electron less that at which it loses one. It is given only at sites where every carrier is on or beside the defect, and the spin on the Li changes in both steps with no bond between anions made or broken, so its mean needn't be the difference of the mean levels. A carrier counts as spread if under about half of it lies in a sphere of 15 atoms' volume. So small a cell can't hold a shallow, hydrogen-like state. A state with no unpaired electron is spin-restricted. Each method has its own state of each charge, which is the lowest that it found, except that one with a spread carrier has to be 0.7 eV lower to count, and one with a carrier trapped elsewhere 0.5 eV. Charges that weren't tried can be lower, as the film itself can trap further carriers. A bond is any contact within 0.45 Å of the covalent radii's sum that no third atom bridges at over 80°. Formation energies have the Fermi level at the method's own valence edge, and exchange atoms with bcc Li and Si. They leave out what the glass itself gained, where undoing the defect shows a gain. If the Li held all the change, its formal valence would be the charge plus 4. An atom's spin or share is that in its Voronoi cell.", "charges_tried": ["−1", "−2", "−3"], "site": "2 of 6", "place_angstrom": [6.71, 4.64, 6.7], "bonds_of_the_Si_that_was_there_in_r2scan": "N at 1.65, N at 1.70, N at 1.75, N at 1.80 Å", "the_host_cells_atoms_by_number_of_bonds_in_r2scan": {"N": {"2": 1, "3": 60, "4": 3}, "Si": {"4": 46, "5": 2}}, "structure_before_relaxing_made_from_the_r2scan_host": {"lattice_angstrom": [[10.619, -0.158, -0.106], [-0.158, 10.69, -0.141], [-0.106, -0.141, 10.479]], "positions_angstrom": {"N1": [0.55, 4.46, 7.62], "N2": [4.6, 6.64, 1.6], "N3": [0.06, 0.04, 9.48], "N4": [8.17, 7.61, 5.54], "N5": [5.01, 1.41, 7.91], "N6": [9.99, 6.92, 7.73], "N7": [3.79, 0.19, 2.84], "N8": [1.54, 6.43, 2.78], "N9": [5.34, 2.45, 2.53], "N10": [9.63, 4.79, 9.61], "N11": [8.57, 9.39, 0.23], "N12": [2.85, 2.61, 3.83], "N13": [8.96, 4.4, 1.33], "N14": [6.06, 8.9, 1.23], "N15": [9.39, 5.34, 3.94], "N16": [0.97, 1.73, 7.36], "N17": [8.9, 1.53, 7.37], "N18": [7.3, 2.91, 9.3], "N19": [1.65, 4.62, 5.12], "N20": [2.07, 8.1, 8.61], "N21": [0.48, 9.07, 1.73], "N22": [0.34, 3.34, 2.8], "N23": [2.88, 5.61, 7.9], "N24": [4.03, 3.67, 6.18], "N25": [1.42, 6.94, 6.08], "N26": [4.28, 9.87, 5.14], "N27": [3.47, 9.45, 0.34], "N28": [5.15, 1.53, 4.97], "N29": [1.36, 10.52, 4.1], "N30": [-0.05, 8.21, 4.43], "N31": [8.09, 2.64, 3.16], "N32": [10.11, 2.69, 4.92], "N33": [9.4, 1.93, 0.3], "N34": [3.03, 3.09, 8.62], "N35": [6.72, 2.96, 6.47], "N36": [8.3, 8.12, 2.8], "N37": [1.63, 1.11, 1.49], "N38": [6.93, 7.29, 7.66], "N39": [3.98, 5.3, 3.74], "N40": [2.85, 8.22, 4.15], "N41": [4.43, 7.19, 9.51], "N42": [4.89, 9.41, 8.45], "N43": [5.58, 4.73, 8.1], "N44": [5.77, 7.71, 4.06], "N45": [2.2, 6.57, 0.4], "N46": [4.1, 1.62, 0.25], "N47": [9.72, 0.06, 5.54], "N48": [6.36, 5.55, 5.37], "N49": [7.35, 0.08, 9.34], "N50": [6.81, -0.2, 6.52], "N51": [6.74, 5.3, 2.7], "N52": [0.83, 9.57, 6.78], "N53": [9.88, 0.44, 2.74], "N54": [7.0, 0.95, 1.13], "N55": [2.98, 3.95, 1.55], "N56": [4.83, 7.48, 6.45], "N57": [7.17, 5.92, -0.07], "N58": [9.87, 6.99, 0.83], "N59": [8.34, 4.55, 7.32], "N60": [5.41, 4.22, 0.36], "N61": [8.78, 9.35, 7.65], "N62": [2.68, 0.18, 8.81], "N63": [6.59, 10.54, 3.47], "N64": [0.72, 2.88, 10.04], "Si65": [0.19, 9.79, 5.16], "Si66": [4.62, 8.1, 0.63], "Si67": [0.58, 10.62, 2.52], "Si68": [3.36, 0.32, 1.18], "Si69": [1.91, 2.86, 2.38], "Si70": [5.16, 2.37, 6.41], "Si71": [6.01, 0.01, 8.06], "Si72": [3.22, 4.07, 4.69], "Si73": [8.54, 7.73, 7.23], "Si74": [5.89, 0.03, 5.09], "Si75": [6.84, 1.52, 2.72], "Si76": [4.31, 8.19, 5.04], "Si77": [7.69, 1.59, 10.31], "Si78": [8.51, -0.06, 6.72], "Si79": [5.98, 5.63, 1.19], "Si80": [5.6, 5.83, 3.87], "Si81": [3.21, 9.35, 9.07], "Si82": [0.13, 4.29, 4.31], "Si83": [1.45, 7.29, 4.33], "Si84": [6.7, 8.83, 2.92], "Si85": [3.69, 1.57, 9.02], "Si86": [9.71, 1.98, 3.33], "Si87": [8.93, 9.93, 9.21], "Si88": [9.95, 3.58, 0.15], "Si89": [8.23, 4.39, 2.87], "Si90": [1.65, 5.39, 6.66], "Si91": [4.47, 3.08, 1.15], "Si92": [3.94, 4.32, 7.79], "Si93": [1.3, 3.11, 8.44], "Si94": [10.22, 1.64, 6.21], "Si95": [6.99, 10.07, 0.37], "Si96": [4.25, 1.71, 3.57], "Si97": [9.39, 8.5, 1.46], "Si98": [3.05, 5.73, 2.02], "Si99": [9.09, 7.19, 4.14], "Si100": [6.51, 7.19, 5.89], "Si101": [0.37, 1.46, 0.15], "Si102": [1.14, 0.17, 8.07], "Si103": [8.85, 5.76, 0.32], "Si104": [7.93, 2.86, 7.65], "Si105": [2.77, 6.66, 9.3], "Si106": [0.94, 7.31, 1.36], "Si107": [5.31, 7.75, 8.09], "Si108": [2.96, 9.94, 4.0], "Si109": [6.38, 4.36, 9.57], "Si110": [0.9, 7.96, 7.35], "Si111": [9.78, 5.19, 8.0], "Li112": [6.71, 4.64, 6.7]}}, "gap_in_hse06_ev": 4.48, "gap_in_r2scan_ev": 3.59, "levels": [{"charges": "−1/−2", "above_valence_edge_in_hse06_ev": 2.85, "below_conduction_edge_in_hse06_ev": 1.63, "above_valence_edge_in_r2scan_ev": 1.88, "notes_on_hse06": ["Here the spin changes on the atoms beside the Li, and hardly on the Li itself."]}, {"charges": "−2/−3", "above_valence_edge_in_hse06_ev": 2.37, "below_conduction_edge_in_hse06_ev": 2.11, "above_valence_edge_in_r2scan_ev": 1.78, "notes_on_hse06": ["Here the spin changes on the atoms beside the Li, and hardly on the Li itself."]}, {"charges": "−1/−3", "above_valence_edge_in_hse06_ev": 2.61, "below_conduction_edge_in_hse06_ev": 1.87, "above_valence_edge_in_r2scan_ev": 1.83}], "vertical_levels": [{"from_charge": "−2", "to_charge": "−3", "above_valence_edge_in_hse06_ev": 3.63, "below_conduction_edge_in_hse06_ev": 0.85}], "states_in_hse06": [{"charge": "−1", "unpaired_electrons": 0, "carriers": "on or beside the defect", "lowest_of_the_charges_tried_at_fermi_levels": "below 2.61 eV", "formation_energy_in_r2scan_ev": 4.74, "correction_included_in_hse06_ev": 0.32, "bonds_of_the_added_Li": "N at 1.87, N at 1.87, N at 2.26 Å", "new_bonds_between_anions": ["N35–N43 at 1.49 Å"], "unpaired_electrons_tried_in_either_method": [0, 2], "starts": {"HSE06": 2, "r²SCAN": 23}, "largest_force_ev_per_angstrom": 0.026, "relaxed_positions_of_atoms_that_moved_over_0.15_angstrom": {"N1": [0.74, 4.52, 7.69], "N4": [8.11, 7.45, 5.61], "N17": [8.7, 1.61, 7.21], "N18": [7.46, 2.95, 9.37], "N23": [3.03, 5.64, 7.88], "N24": [3.88, 3.61, 6.17], "N28": [5.31, 1.63, 4.99], "N35": [6.36, 3.38, 7.02], "N38": [6.96, 7.19, 7.81], "N43": [5.65, 4.23, 8.01], "N44": [5.67, 7.77, 3.85], "N48": [6.33, 5.4, 5.21], "N59": [8.65, 4.48, 7.2], "Si100": [6.56, 6.74, 6.12], "Si104": [7.92, 3.07, 7.67], "Li112": [7.92, 4.45, 5.48]}}, {"charge": "−2", "unpaired_electrons": 1, "carriers": "on or beside the defect", "formation_energy_in_r2scan_ev": 6.62, "correction_included_in_hse06_ev": 1.02, "bonds_of_the_added_Li": "N at 1.90, N at 1.91, N at 1.99, N at 2.33, Si at 2.67 Å", "atoms_with_most_spin": [{"atom": "N35", "spin": 0.74, "from_the_added_atom_angstrom": 2.0, "bonds": "Si at 1.68, Si at 1.69, Li at 1.99 Å"}, {"atom": "N43", "spin": 0.1, "from_the_added_atom_angstrom": 3.6, "bonds": "Si at 1.63, Si at 1.64 Å"}], "other_minima": [{"uncorrected_energy_over_this_in_hse06_ev": -0.23, "unpaired_electrons": 1, "carriers": "some trapped elsewhere in the film"}], "unpaired_electrons_tried_in_either_method": [1], "starts": {"HSE06": 4, "r²SCAN": 16}, "largest_force_ev_per_angstrom": 0.01, "relaxed_positions_of_atoms_that_moved_over_0.15_angstrom": {"N4": [8.1, 7.41, 5.63], "N38": [6.97, 7.2, 7.84], "N43": [5.52, 4.51, 8.13], "N44": [5.67, 7.73, 3.84], "N48": [6.35, 5.33, 5.23], "N56": [4.97, 7.4, 6.43], "N59": [8.57, 4.52, 7.22], "Si100": [6.57, 6.64, 6.19], "Si104": [7.94, 3.03, 7.62], "Li112": [7.91, 4.27, 5.45]}}, {"charge": "−3", "unpaired_electrons": 0, "lowest_of_the_charges_tried_at_fermi_levels": "above 2.61 eV", "formation_energy_in_r2scan_ev": 8.39, "correction_included_in_hse06_ev": 2.08, "bonds_of_the_added_Li": "N at 1.88, N at 1.88, N at 2.05, N at 2.26 Å", "other_minima": [{"uncorrected_energy_over_this_in_hse06_ev": 0.1, "unpaired_electrons": 0}], "unpaired_electrons_tried_in_either_method": [0], "starts": {"HSE06": 3, "r²SCAN": 11}, "largest_force_ev_per_angstrom": 0.01, "relaxed_positions_of_atoms_that_moved_over_0.15_angstrom": {"N4": [8.34, 7.41, 5.56], "N25": [1.26, 6.91, 6.1], "N26": [4.37, 9.76, 5.19], "N28": [4.96, 1.47, 5.05], "N35": [6.8, 2.74, 6.31], "N38": [6.87, 7.19, 7.83], "N40": [2.91, 8.15, 4.29], "N41": [4.36, 7.35, 9.47], "N43": [5.46, 4.84, 8.13], "N44": [5.7, 7.72, 3.89], "N48": [6.31, 5.34, 5.34], "N56": [4.71, 7.23, 6.57], "Si73": [8.42, 7.65, 7.17], "Si76": [4.47, 8.06, 5.09], "Si100": [6.01, 5.96, 6.81], "Si104": [7.87, 3.01, 7.48], "Li112": [8.17, 5.16, 5.55]}}]}